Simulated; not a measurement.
{"material": "amorphous Ca₇₀La₃₀", "nominal_atomic_percent": {"Ca": 70.0, "La": 30.0}, "how_its_cells_were_made": "The learned potential PET-MAD-S 1.6 cooled 6 melts of about 100 atoms (starting temperature 1500 to 1700 K) at 18 to 160 K/ps, with its pressure corrected to DFT's, to 45% of their starting temperature, and then to 300 K in a few ps. VASP, in r²SCAN at one k-point, without spin, then relaxed each glass's atoms and volume at 0 K. So fast a quench leaves more disorder than a real glass has, and the composition may really crystallise or unmix.", "cell": "Number 6 of 6. One cell's values scatter about the glass's.", "atoms_in_the_cell": {"Ca": 70, "La": 30}, "structure": {"method": "A learned potential's quench, relaxed in r²SCAN by VASP.", "cubic_cell_side_angstrom": 16.086, "positions_angstrom": {"Ca": [[2.62, 8.43, 3.42], [15.06, 14.45, 0.63], [0.56, 14.9, 3.95], [10.92, 14.04, 15.17], [0.29, 6.04, 13.51], [10.7, 6.94, 9.85], [14.52, 3.03, 14.82], [11.8, 3.61, 7.73], [13.65, 0.38, 9.74], [13.91, 8.45, 11.34], [9.07, 13.04, 4.14], [0.58, 2.19, 11.89], [14.02, 0.94, 5.67], [0.98, 12.49, 14.27], [0.86, 6.14, 9.97], [10.38, 0.19, 6.17], [12.34, 6.27, 14.2], [2.67, 9.7, 15.97], [8.57, 6.98, 15.43], [11.76, 7.91, 1.6], [1.79, 6.12, 6.16], [4.46, 1.09, 12.65], [2.65, 11.88, 4.94], [4.72, 9.02, 6.44], [14.96, 4.52, 4.8], [14.88, 9.07, 15.19], [5.6, 5.9, 4.73], [15.9, 3.08, 8.32], [5.65, 14.87, 3.5], [5.43, 7.06, 1.28], [6.47, 3.37, 1.87], [11.81, 10.49, 4.36], [1.78, 2.1, 5.58], [13.63, 12.01, 13.34], [9.28, 10.32, 7.01], [10.04, 1.12, 9.65], [7.91, 15.8, 12.15], [6.69, 10.47, 9.44], [4.68, 13.68, 13.95], [6.82, 2.83, 9.82], [12.66, 11.52, 0.98], [13.45, 4.12, 11.19], [0.31, 6.39, 1.22], [14.88, 12.16, 9.98], [16.08, 11.1, 2.22], [6.38, 3.97, 14.28], [0.42, 14.96, 7.79], [0.6, 9.22, 7.81], [4.4, 4.69, 8.0], [12.14, 13.38, 7.55], [15.06, 11.98, 5.83], [12.33, 0.93, 1.02], [8.82, 0.77, 2.9], [1.63, 14.57, 11.39], [8.44, 0.91, 15.26], [3.24, 1.29, 9.07], [2.89, 11.82, 8.86], [14.79, 8.2, 4.38], [10.86, 9.85, 14.19], [7.64, 6.9, 7.81], [12.66, 14.24, 3.61], [4.07, 7.18, 13.84], [3.44, 4.35, 11.66], [5.27, 14.21, 10.06], [7.4, 13.62, 0.46], [6.2, 12.43, 6.36], [10.23, 3.77, 0.08], [14.08, 6.42, 7.83], [3.01, 13.44, 1.29], [9.55, 4.22, 12.25]], "La": [[10.84, 10.81, 10.53], [8.86, 13.61, 9.12], [9.04, 10.42, 1.28], [5.43, 2.13, 5.24], [2.9, 1.19, 2.34], [11.51, 3.36, 3.99], [6.33, 10.27, 15.34], [14.43, 15.63, 13.34], [8.2, 8.76, 3.81], [2.87, 4.29, 2.8], [1.63, 0.42, 15.08], [1.43, 9.57, 11.92], [11.65, 1.14, 13.2], [11.06, 6.8, 5.52], [8.18, 12.13, 12.86], [3.99, 8.0, 9.97], [8.07, 8.68, 12.13], [13.16, 4.75, 1.74], [9.02, 5.79, 2.97], [6.86, 0.12, 7.21], [2.68, 3.62, 15.6], [5.63, 10.87, 2.68], [4.99, 0.57, 0.14], [6.35, 6.38, 11.2], [12.64, 9.66, 7.92], [8.36, 3.48, 5.99], [15.72, 2.14, 2.05], [4.69, 10.49, 12.37], [3.73, 15.04, 6.44], [11.26, 14.13, 11.37]]}}, "density": {"method": "The volume that VASP's r²SCAN gave after the learned potential's quench.", "known_error": "Against 31 measured amorphous metals it was 3% high on average, and its root-mean-square error in a change was 9%.", "g_per_cm3": 2.78}, "resistivity": {"method": "Calculated by the Kubo–Greenwood formula, in r²SCAN without spin, by our plane-wave PAW DFT code, at 500 eV on a shifted 3×3×3 mesh. The formula's delta function is broadened to a half-width of 0.1 eV at 1/e of its height. The conductivity is averaged over the axes. The structure is VASP's relaxed one, with no thermal motion, so the temperature enters only by the Fermi function. Spin–orbit coupling, localisation beyond the cell, and a real sample's impurities, voids and surfaces are left out.", "known_error": "It narrowly missed our bar on 93 measured amorphous metals with under 40% of Mn, Fe and Co. It was about 10% low on average, and the root-mean-square error of the logarithm was 26% (32% among films), against 53% for one constant. By a split made afterwards, the 71 that are based on transition metals give 21% against 28%, with 83% of clearly different pairs in the right order, where our bar is 85%. All ten that measure over 300 µΩ cm came out at 0.4 to 0.7 of that. Only one of the 93 held nitrogen, and none was a boride or phosphide of an early transition metal.", "at_300_k_microohm_cm": 175.0, "at_other_broadenings_microohm_cm": {"0.05 eV": 175.0, "0.2 eV": 168.0, "0.4 eV": 174.0}, "notes_on_the_results": {"cautions": ["Among the checked alloys that were calculated at 100 to 200 µΩ cm, one constant did as well as this method (22%), so a small difference from another such alloy may not be real."]}}, "density_of_states": {"method": "Our sums over the same levels, in r²SCAN without spin, by our plane-wave PAW DFT code, each broadened by exp(−x²/s²) with s = 0.15 eV, and counting both spins.", "known_error": "It wasn't checked against measurements. A measured Sommerfeld coefficient is larger than the bare one, by the electrons' coupling to vibrations and spins.", "at_the_fermi_level_per_ev_and_atom": 1.2}, "run_times": ["r²SCAN ground state and Kubo–Greenwood sums in our DFT code (100 atoms): 326 s on 60 vCPUs (AMD EPYC)."]}